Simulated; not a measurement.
{"material": "C2/m Pt₃Si(110) on Pbam Y₄C₅(110)", "family": "joints between two conductors", "design": {"substrate": "Y4C5", "film": "Pt3Si", "fit": 1}, "method": "One abrupt interface between two stoichiometric slabs in vacuum, at 0 K, with the film strained to the substrate. Indices are on the axes of each space group's standard setting. Each crystal was relaxed beforehand in r²SCAN+rVV10 in VASP. The learned potential PET-MAD ranked its faces and endings, and with D3 chose the arrangement, and but for magnetic metals and some other magnets set the film's thinning and inner displacements and each slab's far face, which DFT holds as they are. r²SCAN+rVV10 in our DFT code (PAW, 480 eV, dipole correction) relaxed up to 6 Å on each side of the interface, and the same atoms of each slab alone, for up to three pairs of endings. The values are those of the pair with the highest work of separation less the cost of its two cuts, which is the potential's less what the bare slabs gain in DFT.", "check_against_measurements": {"summary": "The works were compared with published values for 30 pairs. The 6 pairs of solid elements, whose values rest on estimated surface energies, were 0.27 J/m² off (root mean square), but the 24 of a metal on a carbide, nitride or boride, mostly measured as liquid drops and then raised by 28% (the median by which the solid metals' calculated surface energies exceed their liquids' measured surface tensions), were 1.3 J/m² too high on average, and their differences hardly beat predicting none (1.15 against 1.26 J/m²). The work functions of 41 faces, nearly all of elements, were 0.31 eV off, and 0.11 eV too low on average. Works between other compounds, and the distance, are unchecked. About a fifth of the library was added after this comparison: most of its magnets, ordered alloys and semimetals, every crystal of over 24 atoms, and those with Pr, Nd or a noble gas.", "properties": {"work of separation": {"bar": "missed, with an error in a change of 1.18 J/m², against a bar of 0.45 and 1.44 for predicting no change", "least_change_taken_as_resolved": "1.45 J/m²"}, "contact potential": {"bar": "missed, with an error in a change of 0.41 eV, against a bar of 0.30 and 0.82 for predicting no change", "least_change_taken_as_resolved": "0.45 eV"}}}, "warnings": ["Nothing tests how far the two crystals would react in time, or whether this interface could be grown. Other faces, endings or oxygen contents can give very different values."], "caution": "Some of these results are doubtful; see the notes after them.", "substrate": {"formula": "Y4C5", "space_group": "Pbam", "lattice_lengths_A": [6.567, 11.939, 3.661], "face": "(110)", "cells_in_the_ending": 1, "outer_planes_before_relaxing": "C, C at 0.4 Å, Y₂ at 0.8 Å, YC at 1.3 Å", "on_the_relaxed_bare_face": "each element's outermost atom lies at a depth of 0.0 Å for C and 0.6 Å for Y", "bare_work_function_eV": 3.65}, "film": {"formula": "Pt3Si", "space_group": "C2/m", "lattice_lengths_A": [7.682, 7.844, 5.382], "face": "(110)", "cells_in_the_ending": 1, "outer_planes_before_relaxing": "Pt₂Si, Pt at 0.5 Å, Pt at 2.1 Å, Pt₂Si at 2.6 Å", "on_the_relaxed_bare_face": "each element's outermost atom lies at a depth of 0.0 Å for Pt and 0.1 Å for Si", "note": "The lattice lengths are the unstrained crystal's, and the bare levels the strained film's.", "bare_work_function_eV": 5.48}, "fit": "6 cells of Pt₃Si(110) on 3 of Y₄C₅(110), with [1-12] along [001], in 149.7 Å² and 252 atoms; the film is strained by +0.4% and −4.2% in the plane and +2.2% along its normal", "values": {"work_of_separation_J_per_m2": 2.76, "shortest_distance_across_A": 2.03, "contact_potential_eV": 1.83}, "standard_errors": {"work_of_separation_J_per_m2": 0.04, "contact_potential_eV": 0.03, "shortest_distance_across_A": 0.05}, "definitions": {"work_of_separation_J_per_m2": "The energy to part the interface into two relaxed slabs, with the film still strained.", "shortest_distance_across_A": "The shortest distance between an atom of the substrate and one of the film.", "contact_potential_eV": "The film's work function less the substrate's, on the bare faces that join.", "standard_errors": "Rough allowances for tied endings, a field in a slab, charge in r²SCAN's bands or a semimetal's gap on the k-mesh. They aren't statistical, and leave out the method's own error."}, "search": ["the learned potential PET-MAD, with D3's dispersion, relaxed 32 placings of 2 pairs of endings, and has a work of separation of 2.96 J/m² for this one", "Y₄C₅ ends, before relaxing and in one cell of its face, in C, C at 0.4 Å, Y₂ at 0.8 Å, YC at 1.3 Å", "Pt₃Si ends, before relaxing and in one cell of its face, in Pt₂Si, Pt at 0.5 Å, Pt at 2.1 Å, Pt₂Si at 2.6 Å"], "other_endings": ["in the same DFT with Pt₃Si ending in Pt, Pt₂Si at 0.4 Å, Pt₂Si at 2.4 Å, Pt at 2.9 Å, which ranks 0.02 J/m² behind: contact potential +1.88 eV and work of separation 2.68 J/m², with a bare work function of 5.53 eV for Pt₃Si and Si–C nearest across (its joined cell's furthest atom, of Pt, moved 1.03 Å)", "another pair of endings ties with the first, in this ranking or in the potential's alone, so its values could have come first"], "bonding": "shortest distance across 2.03 Å (Pt–C, the film's atom first); contacts within 1.17 times their covalent radii and 0.7 Å of both atoms' shortest: Pt–C 8.0 per nm² at 2.03–2.27 Å, Pt–Y 13.4 per nm² at 2.80–3.46 Å, Si–Y 3.3 per nm² at 3.10–3.42 Å", "structure": {"cell_A": [[-10.984, 0.0, 0.0], [-3.661, -13.626, 0.0], [0.0, 0.0, 38.4]], "symbols": "C C Y Y C Y C Y C C Y C Y C Y Y C C C C Y Y C Y C Y C C Y C Y C Y Y C C C C Y Y C Y C Y C C Y C Y C Y Y C C C C Y Y C Y C Y C C Y C Y C Y Y C C C C Y Y C Y C Y C C Y C Y C Y Y C C C C Y Y C Y C Y C C Y C Y C Y Y C C Si Pt Pt Pt Pt Pt Pt Si Si Pt Pt Pt Pt Pt Pt Si Si Pt Pt Pt Pt Pt Pt Si Si Pt Pt Pt Pt Pt Pt Si Si Pt Pt Pt Pt Pt Pt Si Si Pt Pt Pt Pt Pt Pt Si Si Pt Pt Pt Pt Pt Pt Si Si Pt Pt Pt Pt Pt Pt Si Si Pt Pt Pt Pt Pt Pt Si Si Pt Pt Pt Pt Pt Pt Si Si Pt Pt Pt Pt Pt Pt Si Si Pt Pt Pt Pt Pt Pt Si Si Pt Pt Pt Pt Pt Pt Si Si Pt Pt Pt Pt Pt Pt Si Si Pt Pt Pt Pt Pt Pt Si Si Pt Pt Pt Pt Pt Pt Si Si Pt Pt Pt Pt Pt Pt Si Si Pt Pt Pt Pt Pt Pt Si", "substrate_atoms": 108, "positions_from_the_learned_potential_A": [[-9.15, -6.91, 7.29], [-9.15, -5.65, 7.24], [-10.98, -12.28, 7.81], [-9.16, -3.23, 7.89], [-9.15, -0.84, 8.27], [-9.16, -9.2, 8.29], [-9.15, -13.31, 8.95], [-10.98, -6.05, 8.94], [-10.99, -10.48, 9.38], [-10.98, -3.65, 9.43], [-10.98, -1.23, 10.03], [-9.15, -7.57, 10.02], [-9.15, -11.65, 10.65], [-9.15, -6.55, 10.87], [-9.15, -3.98, 11.15], [-10.98, -8.74, 11.23], [-9.15, -1.64, 11.66], [-9.15, -0.35, 12.0], [-9.15, -10.08, 12.66], [-9.15, -8.81, 13.06], [-11.0, -1.7, 13.49], [-9.17, -6.46, 13.62], [-9.17, -3.92, 13.83], [-9.13, -12.43, 14.09], [-9.16, -2.92, 14.66], [-10.97, -9.17, 14.75], [-10.97, -13.6, 15.17], [-11.03, -6.76, 15.23], [-11.14, -4.4, 15.88], [-9.14, -10.76, 15.75], [-9.14, -1.2, 16.43], [-9.15, -9.64, 16.46], [-9.25, -7.12, 16.94], [-10.96, -11.87, 17.03], [-9.19, -4.74, 17.27], [-9.21, -3.44, 17.26], [-5.49, -6.91, 7.29], [-5.49, -5.65, 7.24], [-7.32, -12.28, 7.81], [-5.49, -3.23, 7.89], [-5.49, -0.84, 8.27], [-5.49, -9.2, 8.29], [-5.49, -13.31, 8.95], [-7.32, -6.05, 8.94], [-7.33, -10.48, 9.38], [-7.32, -3.65, 9.43], [-7.32, -1.23, 10.03], [-5.49, -7.57, 10.02], [-5.49, -11.65, 10.65], [-5.49, -6.55, 10.87], [-5.49, -3.98, 11.15], [-7.32, -8.74, 11.23], [-5.49, -1.64, 11.66], [-5.49, -0.35, 12.0], [-5.5, -10.06, 12.62], [-5.51, -8.8, 13.04], [-7.31, -1.71, 13.5], [-5.51, -6.46, 13.59], [-5.49, -3.86, 13.86], [-5.51, -12.44, 14.05], [-5.49, -2.9, 14.77], [-7.32, -9.17, 14.73], [-3.67, -0.0, 15.27], [-7.33, -6.78, 15.22], [-7.25, -4.42, 15.87], [-5.49, -10.78, 15.66], [-5.54, -1.23, 16.57], [-5.43, -9.72, 16.46], [-5.47, -7.2, 16.92], [-7.28, -11.86, 17.07], [-5.51, -4.88, 17.63], [-5.67, -3.51, 17.75], [-12.81, -6.91, 7.29], [-1.83, -5.65, 7.24], [-3.66, -12.28, 7.81], [-1.83, -3.23, 7.89], [-1.83, -0.84, 8.27], [-12.82, -9.2, 8.29], [-12.81, -13.31, 8.95], [-3.66, -6.05, 8.94], [-3.66, -10.48, 9.38], [-3.66, -3.65, 9.43], [-3.66, -1.23, 10.03], [-12.81, -7.57, 10.02], [-12.81, -11.65, 10.65], [-1.83, -6.55, 10.87], [-1.83, -3.98, 11.15], [-3.66, -8.74, 11.23], [-1.83, -1.64, 11.66], [-1.83, -0.35, 12.0], [-12.8, -10.08, 12.65], [-12.8, -8.81, 13.05], [-3.67, -1.72, 13.53], [-1.85, -6.46, 13.59], [-1.87, -3.88, 13.86], [-12.8, -12.42, 14.04], [-1.85, -2.88, 14.73], [-3.66, -9.18, 14.67], [-3.66, -13.57, 15.14], [-3.68, -6.8, 15.18], [-3.68, -4.43, 15.85], [-12.79, -10.75, 15.75], [-1.81, -1.21, 16.5], [-12.81, -9.61, 16.4], [-12.87, -7.21, 16.96], [-3.63, -11.76, 16.98], [-1.93, -4.81, 17.69], [-1.93, -3.44, 17.7], [-4.23, -5.34, 31.16], [-5.34, -3.34, 31.1], [-4.33, -0.7, 31.03], [-5.62, -7.24, 30.85], [-3.5, -6.11, 28.96], [-4.19, -3.54, 28.59], [-6.19, -5.45, 28.52], [-4.88, -7.98, 28.67], [-4.0, -2.28, 26.57], [-2.65, -4.79, 26.56], [-4.65, -6.71, 26.49], [-5.38, -4.18, 26.08], [-3.33, -3.01, 24.37], [-7.03, -4.99, 24.0], [-3.65, -7.0, 23.91], [-4.65, -4.92, 23.84], [-3.93, -7.38, 20.29], [-5.46, -6.3, 21.88], [-4.46, -3.62, 21.81], [-2.77, -5.57, 21.49], [-6.48, -5.68, 19.34], [-3.73, -5.54, 18.78], [-3.84, -2.81, 18.46], [-3.47, -0.89, 19.68], [-1.18, -0.8, 31.16], [-5.95, -12.42, 31.1], [-4.94, -9.78, 31.03], [-2.57, -2.7, 30.85], [-0.45, -1.57, 28.96], [-4.8, -12.62, 28.59], [-3.14, -0.91, 28.52], [-1.83, -3.44, 28.67], [-4.61, -11.37, 26.57], [-10.58, -0.25, 26.56], [-1.6, -2.17, 26.49], [-5.99, -13.26, 26.08], [-3.94, -12.09, 24.37], [-4.04, -0.48, 23.97], [-11.58, -2.45, 23.87], [-1.6, -0.38, 23.9], [-1.4, -3.72, 21.26], [-2.48, -1.67, 21.86], [-5.15, -12.64, 21.84], [-10.73, -1.08, 21.46], [-5.41, -13.04, 19.03], [-1.32, -2.24, 19.37], [-10.36, -0.37, 18.79], [-4.19, -11.09, 19.9], [-12.78, -9.88, 31.16], [-2.9, -7.88, 31.1], [-1.89, -5.24, 31.03], [-3.18, -11.78, 30.85], [-12.04, -10.66, 28.96], [-12.73, -8.08, 28.59], [-3.75, -9.99, 28.52], [-13.43, -12.53, 28.67], [-12.54, -6.83, 26.57], [-11.2, -9.33, 26.56], [-13.19, -11.25, 26.49], [-2.94, -8.72, 26.08], [-11.87, -7.55, 24.37], [-4.71, -9.56, 23.92], [-12.16, -11.49, 23.85], [-13.28, -9.45, 23.94], [-13.0, -12.86, 21.72], [-3.11, -10.79, 21.98], [-13.17, -8.18, 21.83], [-11.29, -10.09, 21.29], [-2.76, -9.06, 19.03], [-12.81, -11.68, 19.54], [-10.97, -9.37, 18.49], [-11.85, -7.73, 19.92], [-9.73, -5.34, 31.16], [-10.83, -3.34, 31.1], [-9.82, -0.7, 31.03], [-11.11, -7.24, 30.85], [-8.99, -6.11, 28.96], [-9.68, -3.54, 28.59], [-11.68, -5.45, 28.52], [-10.37, -7.98, 28.67], [-9.49, -2.28, 26.57], [-8.14, -4.79, 26.56], [-10.14, -6.71, 26.49], [-10.87, -4.18, 26.08], [-8.82, -3.01, 24.37], [-1.64, -5.03, 23.98], [-9.13, -6.88, 23.96], [-10.24, -4.85, 23.89], [-10.0, -8.29, 22.08], [-11.12, -6.23, 21.93], [-10.08, -3.66, 21.78], [-8.21, -5.56, 21.61], [-11.67, -5.49, 19.25], [-9.44, -7.23, 19.89], [-9.06, -4.38, 19.32], [-9.1, -2.11, 19.73], [-6.67, -0.8, 31.16], [-11.44, -12.42, 31.1], [-10.43, -9.78, 31.03], [-8.06, -2.7, 30.85], [-5.94, -1.57, 28.96], [-10.29, -12.62, 28.59], [-8.63, -0.91, 28.52], [-7.32, -3.44, 28.67], [-10.1, -11.37, 26.57], [-5.09, -0.25, 26.56], [-7.09, -2.17, 26.49], [-11.48, -13.26, 26.08], [-9.43, -12.09, 24.37], [-9.53, -0.47, 23.92], [-6.09, -2.36, 23.87], [-7.15, -0.31, 23.83], [-6.77, -3.8, 21.8], [-7.99, -1.76, 21.84], [-10.67, -12.74, 21.69], [-5.16, -1.03, 21.39], [-7.68, -0.37, 18.94], [-6.51, -2.82, 19.58], [-8.99, -13.02, 19.12], [-9.49, -10.82, 19.79], [-7.28, -9.88, 31.16], [-8.39, -7.88, 31.1], [-7.38, -5.24, 31.03], [-8.67, -11.78, 30.85], [-6.55, -10.66, 28.96], [-7.24, -8.08, 28.59], [-9.24, -9.99, 28.52], [-7.93, -12.53, 28.67], [-7.05, -6.83, 26.57], [-5.7, -9.33, 26.56], [-7.7, -11.25, 26.49], [-8.43, -8.72, 26.08], [-6.38, -7.55, 24.37], [-10.19, -9.57, 24.07], [-6.66, -11.52, 23.93], [-7.65, -9.48, 24.0], [-7.54, -12.76, 21.95], [-8.73, -10.72, 22.12], [-7.64, -8.16, 21.97], [-5.23, -9.15, 21.21], [-8.2, -9.36, 18.36], [-7.03, -11.24, 20.14], [-5.46, -9.61, 18.49], [-6.89, -7.93, 19.73]], "relaxed_positions_A": [[-9.15, -6.91, 7.29], [-9.15, -5.65, 7.24], [-10.98, -12.28, 7.81], [-9.16, -3.23, 7.89], [-9.15, -0.84, 8.27], [-9.16, -9.2, 8.29], [-9.15, -13.31, 8.95], [-10.98, -6.05, 8.94], [-10.99, -10.48, 9.38], [-10.98, -3.65, 9.43], [-10.98, -1.23, 10.03], [-9.15, -7.57, 10.02], [-9.15, -11.65, 10.65], [-9.15, -6.55, 10.87], [-9.15, -3.98, 11.15], [-10.98, -8.74, 11.23], [-9.15, -1.64, 11.66], [-9.15, -0.35, 12.0], [-9.15, -10.05, 12.63], [-9.15, -8.81, 13.08], [-11.0, -1.71, 13.5], [-9.15, -6.46, 13.62], [-9.16, -3.9, 13.76], [-9.14, -12.43, 14.07], [-9.16, -2.97, 14.67], [-10.96, -9.14, 14.74], [-10.98, -13.59, 15.15], [-11.0, -6.74, 15.24], [-11.15, -4.42, 15.92], [-9.13, -10.77, 15.76], [-9.14, -1.19, 16.43], [-9.11, -9.62, 16.43], [-9.22, -7.12, 16.97], [-10.96, -11.87, 17.02], [-9.18, -4.72, 17.33], [-9.2, -3.43, 17.34], [-5.49, -6.91, 7.29], [-5.49, -5.65, 7.24], [-7.32, -12.28, 7.81], [-5.49, -3.23, 7.89], [-5.49, -0.84, 8.27], [-5.49, -9.2, 8.29], [-5.49, -13.31, 8.95], [-7.32, -6.05, 8.94], [-7.33, -10.48, 9.38], [-7.32, -3.65, 9.43], [-7.32, -1.23, 10.03], [-5.49, -7.57, 10.02], [-5.49, -11.65, 10.65], [-5.49, -6.55, 10.87], [-5.49, -3.98, 11.15], [-7.32, -8.74, 11.23], [-5.49, -1.64, 11.66], [-5.49, -0.35, 12.0], [-5.5, -10.05, 12.62], [-5.5, -8.8, 13.06], [-7.3, -1.72, 13.5], [-5.49, -6.46, 13.6], [-5.48, -3.9, 13.87], [-5.5, -12.45, 14.03], [-5.5, -2.91, 14.76], [-7.31, -9.15, 14.71], [-3.67, -0.0, 15.24], [-7.32, -6.76, 15.25], [-7.23, -4.43, 15.89], [-5.49, -10.81, 15.67], [-5.56, -1.24, 16.56], [-5.44, -9.72, 16.43], [-5.43, -7.21, 16.92], [-7.26, -11.91, 17.05], [-5.49, -4.88, 17.66], [-5.7, -3.51, 17.81], [-12.81, -6.91, 7.29], [-1.83, -5.65, 7.24], [-3.66, -12.28, 7.81], [-1.83, -3.23, 7.89], [-1.83, -0.84, 8.27], [-12.82, -9.2, 8.29], [-12.81, -13.31, 8.95], [-3.66, -6.05, 8.94], [-3.66, -10.48, 9.38], [-3.66, -3.65, 9.43], [-3.66, -1.23, 10.03], [-12.81, -7.57, 10.02], [-12.81, -11.65, 10.65], [-1.83, -6.55, 10.87], [-1.83, -3.98, 11.15], [-3.66, -8.74, 11.23], [-1.83, -1.64, 11.66], [-1.83, -0.35, 12.0], [-12.8, -10.05, 12.61], [-12.79, -8.81, 13.08], [-3.67, -1.74, 13.53], [-1.83, -6.45, 13.6], [-1.85, -3.93, 13.88], [-12.8, -12.4, 14.03], [-1.84, -2.9, 14.72], [-3.64, -9.18, 14.66], [-3.64, -13.57, 15.13], [-3.66, -6.8, 15.2], [-3.67, -4.46, 15.86], [-12.79, -10.76, 15.78], [-1.81, -1.22, 16.48], [-12.77, -9.62, 16.46], [-12.86, -7.2, 16.96], [-3.64, -11.79, 16.97], [-1.92, -4.81, 17.72], [-1.94, -3.42, 17.74], [-4.23, -5.34, 31.2], [-5.34, -3.34, 31.13], [-4.33, -0.7, 31.06], [-5.62, -7.24, 30.88], [-3.5, -6.11, 28.99], [-4.19, -3.54, 28.62], [-6.19, -5.45, 28.55], [-4.88, -7.98, 28.71], [-4.0, -2.28, 26.61], [-2.65, -4.79, 26.59], [-4.65, -6.71, 26.53], [-5.38, -4.18, 26.12], [-3.33, -3.01, 24.41], [-7.05, -4.99, 24.05], [-3.65, -7.01, 23.92], [-4.65, -4.93, 23.89], [-3.98, -7.35, 20.35], [-5.52, -6.25, 21.9], [-4.46, -3.62, 21.85], [-2.79, -5.59, 21.55], [-6.47, -5.72, 19.31], [-3.7, -5.57, 18.81], [-3.85, -2.84, 18.44], [-3.48, -0.94, 19.68], [-1.18, -0.8, 31.2], [-5.95, -12.42, 31.13], [-4.94, -9.78, 31.06], [-2.57, -2.69, 30.88], [-0.45, -1.57, 28.99], [-4.8, -12.62, 28.62], [-3.14, -0.91, 28.55], [-1.83, -3.44, 28.71], [-4.61, -11.37, 26.61], [-10.58, -0.25, 26.59], [-1.6, -2.16, 26.53], [-5.99, -13.26, 26.12], [-3.94, -12.09, 24.41], [-4.04, -0.49, 24.01], [-11.59, -2.45, 23.91], [-1.62, -0.4, 23.95], [-1.42, -3.76, 21.17], [-2.47, -1.7, 21.9], [-5.14, -12.66, 21.87], [-10.71, -1.1, 21.48], [-5.43, -13.05, 19.03], [-1.35, -2.2, 19.39], [-10.38, -0.38, 18.81], [-4.25, -11.11, 19.92], [-12.78, -9.88, 31.2], [-2.9, -7.88, 31.13], [-1.89, -5.24, 31.06], [-3.18, -11.78, 30.88], [-12.04, -10.66, 28.99], [-12.73, -8.08, 28.62], [-3.75, -9.99, 28.55], [-13.43, -12.53, 28.71], [-12.54, -6.83, 26.61], [-11.19, -9.33, 26.59], [-13.19, -11.25, 26.53], [-2.94, -8.72, 26.12], [-11.87, -7.55, 24.41], [-4.72, -9.57, 23.93], [-12.18, -11.49, 23.88], [-13.31, -9.43, 23.96], [-13.01, -12.85, 21.79], [-3.13, -10.78, 21.99], [-13.15, -8.18, 21.8], [-11.29, -10.15, 21.33], [-2.81, -9.03, 19.02], [-12.87, -11.69, 19.59], [-11.01, -9.37, 18.44], [-11.82, -7.76, 19.91], [-9.73, -5.34, 31.2], [-10.83, -3.34, 31.13], [-9.82, -0.7, 31.06], [-11.11, -7.24, 30.88], [-8.99, -6.11, 28.99], [-9.68, -3.54, 28.62], [-11.68, -5.45, 28.55], [-10.37, -7.98, 28.71], [-9.49, -2.28, 26.61], [-8.14, -4.79, 26.59], [-10.14, -6.71, 26.53], [-10.87, -4.18, 26.12], [-8.82, -3.01, 24.41], [-1.65, -5.04, 24.04], [-9.14, -6.89, 23.99], [-10.25, -4.86, 23.91], [-10.0, -8.3, 22.1], [-11.13, -6.23, 21.94], [-10.13, -3.67, 21.8], [-8.26, -5.56, 21.66], [-11.63, -5.54, 19.21], [-9.43, -7.25, 19.92], [-9.02, -4.41, 19.39], [-9.04, -2.11, 19.73], [-6.67, -0.8, 31.2], [-11.44, -12.42, 31.13], [-10.43, -9.78, 31.06], [-8.06, -2.69, 30.88], [-5.94, -1.57, 28.99], [-10.29, -12.62, 28.62], [-8.63, -0.91, 28.55], [-7.32, -3.44, 28.71], [-10.1, -11.37, 26.61], [-5.09, -0.25, 26.59], [-7.09, -2.16, 26.53], [-11.48, -13.26, 26.12], [-9.43, -12.09, 24.41], [-9.54, -0.48, 23.95], [-6.08, -2.37, 23.9], [-7.15, -0.32, 23.88], [-6.77, -3.82, 21.83], [-8.0, -1.78, 21.88], [-10.66, -12.77, 21.73], [-5.12, -1.04, 21.44], [-7.68, -0.35, 18.92], [-6.48, -2.78, 19.66], [-8.97, -13.04, 19.14], [-9.54, -10.88, 19.82], [-7.28, -9.88, 31.2], [-8.39, -7.88, 31.13], [-7.38, -5.24, 31.06], [-8.67, -11.78, 30.88], [-6.55, -10.66, 28.99], [-7.24, -8.08, 28.62], [-9.24, -9.99, 28.55], [-7.93, -12.53, 28.71], [-7.05, -6.83, 26.61], [-5.7, -9.33, 26.59], [-7.7, -11.25, 26.53], [-8.43, -8.72, 26.12], [-6.38, -7.55, 24.41], [-10.21, -9.58, 24.09], [-6.67, -11.53, 23.95], [-7.67, -9.47, 24.03], [-7.52, -12.76, 21.98], [-8.74, -10.73, 22.15], [-7.63, -8.15, 21.98], [-5.26, -9.16, 21.17], [-8.26, -9.45, 18.39], [-7.04, -11.25, 20.17], [-5.49, -9.65, 18.46], [-6.91, -7.98, 19.7]], "largest_force_eV_per_A": 0.056}, "notes_on_the_results": {"warnings": ["The joined cell has rearranged, moving an atom of Si in Pt₃Si by 2.0 Å, and another search could end elsewhere."]}, "run_times": ["structure search with the learned potential PET-MAD and D3 (252 atoms): 700 s on 16 vCPUs (AMD EPYC).", "r²SCAN+rVV10 relaxation of a slab in our DFT code, 5 runs (108 to 252 atoms): 161 to 1,762 s each on 16 vCPUs (Intel Xeon).", "r²SCAN+rVV10 single point of a slab in our DFT code, 2 runs (252 atoms): 524 to 641 s each on 60 vCPUs (AMD EPYC).", "r²SCAN+rVV10 single point of a slab in our DFT code, 3 runs (108 to 144 atoms): 136 to 580 s each on 16 vCPUs (Intel Xeon)."]}